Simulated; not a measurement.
{"material": "Mo(110) on MgCO₃(10−14) (calcite structure)", "family": "metal films on ceramics with which they would react", "design": {"metal": "Mo(110)", "substrate": "MgCO3(10-14)"}, "interface": "Mo(110) on MgCO₃(10−14) (calcite structure)", "metal_structure": "bcc", "model": "A clean film on a clean face, at 0 K. It is strained to a common cell with at least six of its atoms to a layer, and never to a smaller one or a multiple of that, even where the two lattices match, so it usually meets the face at many different sites. The work of adhesion is the work to part them, or twice the metal's surface energy if that is less. The contact angle follows from it by the Young–Dupré equation.", "method": "r²SCAN+rVV10 with PAW at 450 eV, in the DFT code. The learned potential PET-MAD searched for the face's reconstruction and the film's placing, and DFT relaxed the lowest that it found, with the ceramic's lower half held and the film's outer layers rigid. There is no dipole correction. Each material's crystal and surface energy, and an insulator's band edges, were calculated once beforehand, and aren't among this design's timed runs.", "check_against_measurements": {"summary": "This method failed its check. On 45 pairs that would react, changes in the work of adhesion were 1.3 J/m² from those of liquid drops, mostly read at second hand, where 0.45 was allowed and predicting none gives 0.94. Under half of the large changes had the right sign. The drops' works were divided by 0.78, for temperature. A real drop lies on the products of its reaction, while this film lies on the unreacted crystal. The angle was not scored, and the height and any barrier are unchecked.", "properties": {}}, "work_of_adhesion_J_per_m2": 0.75, "work_to_part_J_per_m2": 0.75, "work_to_part_before_sides_relax_J_per_m2": 1.06, "work_to_part_by_PET_MAD_J_per_m2": 0.38, "given_back_as_sides_relax_J_per_m2": {"film": 0.07, "ceramic": 0.23}, "contact_angle_degrees": 141, "metal_surface_energy_J_per_m2": 3.37, "ceramic_surface_energy_mean_of_both_faces_J_per_m2": 0.78, "first_layer_above_highest_ceramic_atom_angstrom": 2.06, "first_layer_to_nearest_ceramic_atom": {"Mo–O": {"least_angstrom": 2.24, "mean_angstrom": 2.67, "film_atoms": 14, "film_atoms_near_the_least": 8, "near_means_within_angstrom": 0.35}, "Mo–Mg": {"least_angstrom": 3.21, "mean_angstrom": 3.31, "film_atoms": 14, "film_atoms_near_the_least": 12, "near_means_within_angstrom": 0.35}, "Mo–C": {"least_angstrom": 3.15, "mean_angstrom": 3.31, "film_atoms": 14, "film_atoms_near_the_least": 12, "near_means_within_angstrom": 0.35}}, "in_the_top_angstrom_of_a_cell_of_the_bare_face": "4 O, 2 C and 2 Mg", "area_angstrom2": 101.0, "film_principal_strains": [0.0405, -0.0072], "angle_as_laid_between_film_shortest_in_plane_bond_and_face_shortest_repeat_degrees": 34.0, "k_mesh": [6, 1, 1], "electron_barrier_with_HSE06_edges_eV": 2.27, "ceramic_HSE06_gap_on_its_mesh_eV": 7.18, "barrier_range_over_the_middle_atoms_eV": 0.17, "barrier_definition": "The bulk's HSE06 conduction edge, lined up on the electrostatic potential at the slab's middle atoms, less the slab's r²SCAN+rVV10 Fermi level. The range is the span of those atoms' line-ups. That span is between single sites of a thin, relaxed slab, and isn't the mean's error. In 173 test designs the innermost atoms alone moved the mean by at most about 0.25 eV.", "bulk_HSE06_and_r2SCAN_edges_seconds_on_16_CPUs": 46, "crystals": ["MgCO₃ is indexed in R-3c, with a = 4.626 Å, c = 14.847 Å, as DFT relaxed it. It started from the Crystallography Open Database's entry 9000971, which PET-MAD relaxed first."], "structure_relaxed_by_PET_MAD": {"cell_angstrom": [[-2.48, 3.904, 0.0], [-18.439, -11.713, 0.0], [0.0, 0.0, 29.401]], "elements": ["O", "O", "O", "O", "O", "O", "Mg", "Mg", "Mg", "C", "C", "C", "Mg", "Mg", "Mg", "O", "O", "O", "C", "C", "C", "O", "O", "O", "O", "O", "O", "O", "O", "O", "O", "O", "O", "O", "O", "O", "Mg", "Mg", "Mg", "C", "C", "C", "Mg", "Mg", "Mg", "C", "C", "C", "O", "O", "O", "O", "O", "O", "O", "O", "O", "O", "O", "O", "O", "O", "O", "O", "O", "O", "Mg", "Mg", "Mg", "C", "C", "C", "Mg", "Mg", "Mg", "C", "C", "C", "O", "O", "O", "O", "O", "O", "O", "O", "O", "O", "O", "O", "O", "O", "O", "O", "O", "O", "Mg", "Mg", "Mg", "C", "C", "C", "Mg", "Mg", "Mg", "C", "C", "C", "O", "O", "O", "O", "O", "O", "O", "O", "O", "O", "O", "O", "Mo", "Mo", "Mo", "Mo", "Mo", "Mo", "Mo", "Mo", "Mo", "Mo", "Mo", "Mo", "Mo", "Mo", "Mo", "Mo", "Mo", "Mo", "Mo", "Mo", "Mo", "Mo", "Mo", "Mo", "Mo", "Mo", "Mo", "Mo", "Mo", "Mo", "Mo", "Mo", "Mo", "Mo", "Mo", "Mo", "Mo", "Mo", "Mo", "Mo", "Mo", "Mo", "Mo", "Mo", "Mo", "Mo", "Mo", "Mo", "Mo", "Mo", "Mo", "Mo", "Mo", "Mo", "Mo", "Mo"], "positions_angstrom": [[-5.08, 0.361, 5.5], [-11.227, -3.544, 5.5], [-17.373, -7.448, 5.5], [-1.242, 1.107, 5.5], [-7.388, -2.798, 5.5], [-13.534, -6.702, 5.5], [-6.741, 1.158, 6.334], [-12.888, -2.746, 6.334], [-19.034, -6.651, 6.334], [-4.025, 0.232, 6.169], [-10.171, -3.673, 6.169], [-16.318, -7.577, 6.169], [-1.225, -0.736, 6.333], [-7.371, -4.64, 6.333], [-13.518, -8.545, 6.333], [-7.746, -0.684, 6.12], [-13.892, -4.589, 6.12], [-20.038, -8.493, 6.12], [-7.056, -1.788, 6.169], [-13.202, -5.692, 6.169], [-19.348, -9.597, 6.169], [-3.32, -0.862, 6.12], [-9.466, -4.767, 6.12], [-15.612, -8.671, 6.12], [-6.007, -1.824, 6.952], [-12.153, -5.728, 6.952], [-18.299, -9.633, 6.952], [-3.612, 1.196, 6.953], [-9.758, -2.708, 6.953], [-15.904, -6.612, 6.953], [-1.302, -0.053, 8.246], [-7.448, -3.957, 8.246], [-13.595, -7.862, 8.246], [-6.155, 0.797, 8.247], [-12.302, -3.108, 8.247], [-18.448, -7.012, 8.247], [-3.045, 0.823, 8.938], [-9.191, -3.082, 8.938], [-15.338, -6.986, 8.938], [-0.252, -0.156, 8.981], [-6.398, -4.06, 8.981], [-12.545, -7.964, 8.981], [-6.103, -1.153, 8.938], [-12.25, -5.058, 8.938], [-18.396, -8.962, 8.938], [-5.802, 1.791, 8.982], [-11.948, -2.114, 8.982], [-18.094, -6.018, 8.982], [-4.01, -1.031, 8.958], [-10.156, -4.935, 8.958], [-16.303, -8.84, 8.958], [-2.045, 2.665, 8.958], [-8.191, -1.239, 8.958], [-14.338, -5.144, 8.958], [-4.763, 1.694, 9.723], [-10.909, -2.211, 9.723], [-17.055, -6.115, 9.723], [-6.044, -3.079, 9.723], [-12.191, -6.983, 9.723], [-18.337, -10.888, 9.723], [-2.415, 0.418, 10.96], [-8.562, -3.447, 10.982], [-14.753, -7.342, 10.964], [-6.176, -0.475, 10.963], [-12.347, -4.318, 10.959], [-18.457, -8.24, 10.981], [-7.931, 0.429, 11.656], [-14.089, -3.417, 11.635], [-20.22, -7.377, 11.651], [-5.149, -0.567, 11.715], [-11.313, -4.409, 11.705], [-17.446, -8.336, 11.754], [-2.339, -1.54, 11.636], [-8.529, -5.409, 11.652], [-14.68, -9.314, 11.66], [-2.056, 1.392, 11.706], [-8.218, -2.491, 11.754], [-14.399, -6.373, 11.716], [-2.73, 2.486, 11.705], [-8.909, -1.404, 11.8], [-15.097, -5.29, 11.783], [-4.465, -1.658, 11.783], [-10.609, -5.483, 11.704], [-16.757, -9.423, 11.8], [-1.022, 1.273, 12.473], [-7.175, -2.609, 12.51], [-13.344, -6.468, 12.448], [-4.788, 0.429, 12.446], [-10.981, -3.421, 12.472], [-17.112, -7.342, 12.51], [-7.273, 0.05, 13.767], [-13.505, -3.726, 13.662], [-19.682, -7.804, 13.743], [-2.374, -0.883, 13.66], [-8.688, -4.744, 13.742], [-14.744, -8.56, 13.766], [-4.102, -0.037, 14.33], [-10.432, -3.758, 14.439], [-16.482, -7.694, 14.456], [-1.381, -1.074, 14.436], [-7.649, -4.802, 14.481], [-13.722, -8.568, 14.531], [-7.227, -1.893, 14.458], [-13.473, -5.65, 14.333], [-19.535, -9.801, 14.444], [-6.846, 0.976, 14.535], [-13.256, -2.747, 14.438], [-19.295, -6.843, 14.485], [-5.079, -1.856, 14.728], [-11.41, -5.551, 14.332], [-17.506, -9.666, 14.586], [-3.135, 1.788, 14.328], [-9.443, -1.983, 14.576], [-15.534, -5.767, 14.719], [-5.705, 0.885, 15.107], [-12.335, -2.859, 15.352], [-18.192, -6.924, 15.143], [-1.091, -0.193, 15.348], [-7.256, -3.772, 15.141], [-13.319, -7.499, 15.105], [-10.055, -2.467, 17.394], [-12.671, -1.36, 17.308], [-12.678, -4.146, 17.3], [-15.405, -2.984, 17.306], [-15.421, -5.785, 17.327], [-18.01, -4.599, 17.452], [-18.089, -7.344, 17.302], [-20.68, -6.107, 17.393], [-20.795, -8.943, 17.309], [-23.319, -7.764, 17.3], [-23.425, -10.727, 17.306], [-25.966, -9.553, 17.327], [-25.992, -12.401, 17.452], [-10.074, 0.413, 17.302], [-8.851, -1.55, 19.458], [-11.386, -0.47, 19.429], [-11.447, -3.27, 19.431], [-14.012, -2.148, 19.418], [-14.094, -4.902, 19.412], [-16.652, -3.767, 19.45], [-16.753, -6.548, 19.46], [-19.342, -5.407, 19.459], [-19.44, -8.161, 19.43], [-22.0, -7.026, 19.432], [-22.075, -9.825, 19.42], [-24.604, -8.727, 19.414], [-24.663, -11.525, 19.45], [-27.224, -10.435, 19.459], [-10.179, -2.36, 21.678], [-12.736, -1.244, 21.678], [-12.813, -4.033, 21.678], [-15.37, -2.918, 21.678], [-15.447, -5.707, 21.678], [-18.004, -4.591, 21.678], [-18.081, -7.38, 21.678], [-20.638, -6.265, 21.678], [-20.715, -9.054, 21.678], [-23.272, -7.938, 21.678], [-23.349, -10.727, 21.678], [-25.907, -9.611, 21.678], [-25.984, -12.4, 21.678], [-10.102, 0.429, 21.678], [-8.862, -1.524, 23.901], [-11.419, -0.408, 23.901], [-11.496, -3.197, 23.901], [-14.053, -2.081, 23.901], [-14.13, -4.87, 23.901], [-16.687, -3.755, 23.901], [-16.764, -6.544, 23.901], [-19.321, -5.428, 23.901], [-19.398, -8.217, 23.901], [-21.955, -7.101, 23.901], [-22.032, -9.89, 23.901], [-24.59, -8.775, 23.901], [-24.666, -11.564, 23.901], [-27.224, -10.448, 23.901]]}, "structure_relaxed_by_DFT": {"cell_angstrom": [[-2.48, 3.904, 0.0], [-18.439, -11.713, 0.0], [0.0, 0.0, 29.401]], "elements": ["O", "O", "O", "O", "O", "O", "Mg", "Mg", "Mg", "C", "C", "C", "Mg", "Mg", "Mg", "O", "O", "O", "C", "C", "C", "O", "O", "O", "O", "O", "O", "O", "O", "O", "O", "O", "O", "O", "O", "O", "Mg", "Mg", "Mg", "C", "C", "C", "Mg", "Mg", "Mg", "C", "C", "C", "O", "O", "O", "O", "O", "O", "O", "O", "O", "O", "O", "O", "O", "O", "O", "O", "O", "O", "Mg", "Mg", "Mg", "C", "C", "C", "Mg", "Mg", "Mg", "C", "C", "C", "O", "O", "O", "O", "O", "O", "O", "O", "O", "O", "O", "O", "O", "O", "O", "O", "O", "O", "Mg", "Mg", "Mg", "C", "C", "C", "Mg", "Mg", "Mg", "C", "C", "C", "O", "O", "O", "O", "O", "O", "O", "O", "O", "O", "O", "O", "Mo", "Mo", "Mo", "Mo", "Mo", "Mo", "Mo", "Mo", "Mo", "Mo", "Mo", "Mo", "Mo", "Mo", "Mo", "Mo", "Mo", "Mo", "Mo", "Mo", "Mo", "Mo", "Mo", "Mo", "Mo", "Mo", "Mo", "Mo", "Mo", "Mo", "Mo", "Mo", "Mo", "Mo", "Mo", "Mo", "Mo", "Mo", "Mo", "Mo", "Mo", "Mo", "Mo", "Mo", "Mo", "Mo", "Mo", "Mo", "Mo", "Mo", "Mo", "Mo", "Mo", "Mo", "Mo", "Mo"], "positions_angstrom": [[-5.08, 0.361, 5.5], [-11.227, -3.544, 5.5], [-17.373, -7.448, 5.5], [-1.242, 1.107, 5.5], [-7.388, -2.798, 5.5], [-13.534, -6.702, 5.5], [-6.741, 1.158, 6.334], [-12.888, -2.746, 6.334], [-19.034, -6.651, 6.334], [-4.025, 0.232, 6.169], [-10.171, -3.673, 6.169], [-16.318, -7.577, 6.169], [-1.225, -0.736, 6.333], [-7.371, -4.64, 6.333], [-13.518, -8.545, 6.333], [-7.746, -0.684, 6.12], [-13.892, -4.589, 6.12], [-20.038, -8.493, 6.12], [-7.056, -1.788, 6.169], [-13.202, -5.692, 6.169], [-19.348, -9.597, 6.169], [-3.32, -0.862, 6.12], [-9.466, -4.767, 6.12], [-15.612, -8.671, 6.12], [-6.007, -1.824, 6.952], [-12.153, -5.728, 6.952], [-18.299, -9.633, 6.952], [-3.612, 1.196, 6.953], [-9.758, -2.708, 6.953], [-15.904, -6.612, 6.953], [-1.302, -0.053, 8.246], [-7.448, -3.957, 8.246], [-13.595, -7.862, 8.246], [-6.155, 0.797, 8.247], [-12.302, -3.108, 8.247], [-18.448, -7.012, 8.247], [-3.045, 0.823, 8.938], [-9.191, -3.082, 8.938], [-15.338, -6.986, 8.938], [-0.252, -0.156, 8.981], [-6.398, -4.06, 8.981], [-12.545, -7.964, 8.981], [-6.103, -1.153, 8.938], [-12.25, -5.058, 8.938], [-18.396, -8.962, 8.938], [-5.802, 1.791, 8.982], [-11.948, -2.114, 8.982], [-18.094, -6.018, 8.982], [-4.01, -1.031, 8.958], [-10.156, -4.935, 8.958], [-16.303, -8.84, 8.958], [-2.045, 2.665, 8.958], [-8.191, -1.239, 8.958], [-14.338, -5.144, 8.958], [-4.763, 1.694, 9.723], [-10.909, -2.211, 9.723], [-17.055, -6.115, 9.723], [-6.044, -3.079, 9.723], [-12.191, -6.983, 9.723], [-18.337, -10.888, 9.723], [-2.41, 0.41, 10.918], [-8.559, -3.448, 10.94], [-14.739, -7.338, 10.932], [-6.166, -0.463, 10.932], [-12.352, -4.309, 10.918], [-18.458, -8.236, 10.94], [-7.916, 0.423, 11.706], [-14.091, -3.416, 11.661], [-20.209, -7.386, 11.682], [-5.133, -0.571, 11.685], [-11.314, -4.406, 11.668], [-17.435, -8.337, 11.708], [-2.34, -1.543, 11.661], [-8.534, -5.395, 11.682], [-14.681, -9.299, 11.706], [-2.056, 1.391, 11.668], [-8.216, -2.48, 11.709], [-14.397, -6.357, 11.685], [-2.733, 2.481, 11.646], [-8.908, -1.394, 11.717], [-15.101, -5.278, 11.718], [-4.455, -1.666, 11.718], [-10.615, -5.482, 11.646], [-16.747, -9.424, 11.717], [-1.029, 1.278, 12.434], [-7.185, -2.589, 12.471], [-13.354, -6.44, 12.424], [-4.764, 0.409, 12.424], [-10.98, -3.428, 12.434], [-17.096, -7.357, 12.47], [-7.269, 0.046, 13.698], [-13.512, -3.74, 13.612], [-19.678, -7.825, 13.658], [-2.387, -0.883, 13.612], [-8.706, -4.728, 13.659], [-14.746, -8.554, 13.698], [-4.076, -0.037, 14.365], [-10.414, -3.756, 14.434], [-16.469, -7.727, 14.469], [-1.378, -1.062, 14.382], [-7.649, -4.788, 14.387], [-13.71, -8.564, 14.461], [-7.253, -1.866, 14.469], [-13.464, -5.629, 14.365], [-19.524, -9.785, 14.434], [-6.838, 0.988, 14.461], [-13.245, -2.751, 14.382], [-19.283, -6.844, 14.386], [-5.08, -1.853, 14.639], [-11.4, -5.555, 14.282], [-17.478, -9.657, 14.428], [-3.132, 1.8, 14.283], [-9.43, -1.959, 14.428], [-15.535, -5.766, 14.639], [-5.705, 0.89, 15.036], [-12.314, -2.876, 15.272], [-18.203, -6.95, 15.064], [-1.096, -0.165, 15.272], [-7.285, -3.765, 15.064], [-13.316, -7.497, 15.036], [-10.101, -2.454, 17.402], [-12.698, -1.356, 17.306], [-12.741, -4.094, 17.311], [-15.417, -3.003, 17.308], [-15.464, -5.79, 17.316], [-18.038, -4.621, 17.438], [-18.11, -7.349, 17.267], [-20.693, -6.152, 17.402], [-20.802, -8.97, 17.306], [-23.298, -7.844, 17.311], [-23.448, -10.731, 17.308], [-25.991, -9.589, 17.315], [-26.026, -12.415, 17.438], [-10.087, 0.393, 17.267], [-8.876, -1.55, 19.453], [-11.421, -0.453, 19.445], [-11.486, -3.263, 19.426], [-14.048, -2.131, 19.418], [-14.13, -4.916, 19.418], [-16.685, -3.783, 19.437], [-16.773, -6.569, 19.455], [-19.352, -5.428, 19.453], [-19.442, -8.197, 19.445], [-22.013, -7.062, 19.426], [-22.077, -9.862, 19.418], [-24.632, -8.753, 19.418], [-24.693, -11.547, 19.437], [-27.252, -10.443, 19.455], [-10.198, -2.371, 21.632], [-12.756, -1.256, 21.632], [-12.833, -4.044, 21.632], [-15.39, -2.929, 21.632], [-15.467, -5.718, 21.632], [-18.024, -4.602, 21.632], [-18.101, -7.391, 21.632], [-20.658, -6.276, 21.632], [-20.735, -9.065, 21.632], [-23.292, -7.949, 21.632], [-23.369, -10.738, 21.632], [-25.927, -9.622, 21.632], [-26.004, -12.411, 21.632], [-10.122, 0.418, 21.632], [-8.881, -1.535, 23.855], [-11.439, -0.419, 23.855], [-11.516, -3.208, 23.855], [-14.073, -2.092, 23.855], [-14.15, -4.881, 23.855], [-16.707, -3.766, 23.855], [-16.784, -6.555, 23.855], [-19.341, -5.439, 23.855], [-19.418, -8.228, 23.855], [-21.975, -7.112, 23.855], [-22.052, -9.901, 23.855], [-24.61, -8.786, 23.855], [-24.686, -11.575, 23.855], [-27.244, -10.459, 23.855]]}, "notes_on_the_results": {"warnings": ["By PET-MAD's energies of known phases, these two would react, by 0.18 eV an atom. This is their contact before any new phase has grown."]}, "run_times": ["search of a film's placings with PET-MAD (176 atoms): 268 s on 16 vCPUs (AMD EPYC).", "r²SCAN+rVV10 relaxation of a slab, 5 runs (56 to 176 atoms): 62 to 614 s each on 16 vCPUs (Intel Xeon).", "r²SCAN+rVV10 levels of a slab (176 atoms): 138 s on 16 vCPUs (Intel Xeon)."]}